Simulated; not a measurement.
{"formula": "Ca6Ge2NF", "space_group": "Fm-3m", "property": "Bader charges", "method": {"name": "r²SCAN, with Bader's analysis of the density", "program": "our DFT code", "known_error": "In our tests on over 100 crystals, our DFT code's and VASP's mean charges of an element differed by 0.01 e in the median, and by about 0.3 e at most, in perchlorates, where our DFT code's match a calculation with all the electrons."}, "notes": ["A Bader charge is not an oxidation state: in a salt it's usually smaller, and in an alloy it also counts how the atoms share the space.", "Our own script averages the atoms' charges, and gives any maximum of the density on a bond between two like atoms of a non-metal or metalloid to those atoms."], "caution": "The crystal's structure or ground state is in some doubt; see the notes after the results.", "structure": {"cell": {"a": 9.545}, "sites": [["Ca", "24e", 0.2424, 0, 0], ["Ge", "8c", 0.25, 0.25, 0.25], ["N", "4a", 0, 0, 0], ["F", "4b", 0.5, 0.5, 0.5]], "relaxed_in": "r²SCAN", "starting_structure": "a calculated one from the Alexandria database"}, "values": {"mean_charges_e": {"Ca": 1.34, "Ge": -2.56, "N": -2.01, "F": -0.92}, "mean_basin_volumes_Å3": {"Ca": 14.7, "Ge": 49.2, "N": 17.3, "F": 13.8}}, "ground_state": {"method": "r²SCAN", "program": "our DFT code", "energy_above_hull_meV_per_atom": 0, "magnetic_order": "none"}, "notes_on_the_results": {"notes": ["The remaining notes are on the crystal's structure and ground state.", "In r²SCAN, a gap as narrow as this crystal's is often half the real one, or less."]}, "run_times": {"this_property": ["Our DFT code, r²SCAN single point with Bader charges (10 atoms, 6×6×6 k-mesh): 10 s on 4 vCPUs (AMD EPYC)."]}}